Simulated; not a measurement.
{"material": "amorphous Hf₇₁Al₂₉ oxynitride with 49% N", "family": "amorphous high-κ oxides", "design": {"base": "Hf", "second": "Al", "second_percent": 29, "third": null, "third_percent": 0, "fourth": null, "fourth_percent": 0, "nitrogen": 49}, "nominal_atomic_percent": {"Al": 11.65, "Hf": 28.51, "N": 29.32, "O": 30.52}, "method": "One cell of this glass, which learned potentials quenched from the melt and DFT then relaxed. One cell's values scatter about the glass's. Springs kept the hot anions from pairing. So fast a quench leaves more disorder than a real glass has, and the composition may really crystallise or unmix. VASP then calculated the cells in r²SCAN+rVV10 at one k-point, without spin. A cell counts as relaxed if no force is over 0.15 eV/Å. A learned potential proposes how the ions follow a strain or a field, and directions in which it slides are pinned. That can leave one cell's modulus a fifth too high. The moduli are Voigt's averages, an upper bound. Neighbours are counted within 1.32 times the cation's usual distance to its three nearest anions, and their means are over the cations. The mean bond length averages each kind of bond's median. The formation energy is from the elements' crystals and molecules, whose runs had their own cutoff and k-meshes, with no correction. The electrons' responses are plain r²SCAN's. The spectrum is of independent electrons on a finer mesh, with the empty bands raised by HSE06's shift. Tauc's line is fitted where α is 30,000 to 200,000 per cm, and no gap is given where it ends well below the cells' lowest transitions. The index is at 633 nm, from ε∞ in a finite field, with that spectrum's dispersion.", "check_against_measurements": {"summary": "Against measurements on dense films and bulk glasses of oxides and oxynitrides, this method's mean error, and its root-mean-square error in a change, were: density 1% low and 5% (45 cases); Young's modulus 18% low and 21% (29 cases); index 1% high and 3% (34 cases); dielectric constant κ 3% low and 37% (76 cases); Tauc gap 13% low and 23% (31 cases, and 1 with no value). Over amorphous materials of all sorts, they were 1% high and 2% for 50 bond lengths, and 1% high and 13% for 53 coordination numbers. No formation energy or thermal conductivity was compared.", "properties": {"density": {"bar": "met", "least_change_taken_as_resolved": "12%"}, "Young's modulus": {"bar": "missed, with an error in a change of 21% (23% among films), against a bar of 11% and 64% for predicting no change", "least_change_taken_as_resolved": "26%"}, "refractive index": {"bar": "missed, with an error in a change of 4.1% among films, against a bar of 3.5% and 19% for predicting no change", "least_change_taken_as_resolved": "7%"}, "dielectric constant κ": {"bar": "missed, with an error in a change of 37% (45% among films), against a bar of 15% and 90% for predicting no change", "least_change_taken_as_resolved": "57%"}, "Tauc gap": {"bar": "missed, with an error in a change of 23%, against a bar of 9% and 39% for predicting no change", "least_change_taken_as_resolved": "26%"}, "mean bond length": {"bar": "missed, with an error in a change of 2.7% among films, against a bar of 2% and 22% for predicting no change", "least_change_taken_as_resolved": "4%"}, "mean coordination number": {"bar": "missed, with an error in a change of 13% (15% among films), against a bar of 10% and 69% for predicting no change", "least_change_taken_as_resolved": "17%"}}}, "atoms_in_the_cell": {"Al": 12, "Hf": 29, "N": 30, "O": 31}, "density_g_per_cm3": 8.73, "youngs_modulus_gpa": 182.866, "mean_coordination": 5.634, "mean_bond_length_angstrom": 2.088, "formation_energy_ev_per_atom": -2.589, "bulk_modulus_gpa": 137.435, "shear_modulus_gpa": 71.53, "failures": [], "structure_from_the_learned_potential": {"cubic_cell_side_angstrom": 10.698, "positions_angstrom": {"Al": [[5.497, 10.229, 2.908], [0.327, 1.809, 4.555], [6.622, 2.642, 8.625], [1.334, 1.857, 1.67], [4.709, 1.235, 0.668], [2.965, 0.851, 4.131], [2.28, 10.571, 7.222], [0.39, 1.724, 8.103], [4.595, 6.934, 3.822], [6.354, 4.417, 3.074], [9.813, 3.672, 5.789], [2.536, 9.161, 4.111]], "Hf": [[1.878, 7.349, 9.315], [3.937, 5.211, 0.824], [9.492, 4.602, 2.749], [2.167, 10.523, 10.521], [1.692, 6.816, 2.218], [9.404, 6.753, 5.185], [4.309, 5.128, 8.444], [3.043, 3.701, 3.496], [9.714, 7.151, 10.32], [0.863, 4.622, 10.675], [3.966, 7.806, 6.892], [6.722, 5.225, 5.95], [7.356, 4.74, 0.194], [7.528, 7.523, 2.714], [3.199, 2.447, 9.397], [9.335, 4.749, 8.327], [1.515, 4.311, 7.413], [9.493, 10.005, 8.559], [10.455, 9.813, 5.476], [4.436, 8.335, 0.475], [7.666, 1.669, 3.239], [10.066, 9.782, 2.414], [9.032, 2.032, 0.183], [5.521, 10.627, 8.698], [1.632, 6.307, 5.423], [7.486, 9.542, 0.347], [4.776, 2.241, 6.468], [7.214, 9.131, 5.463], [6.912, 7.394, 8.294]], "N": [[3.263, 7.654, 4.94], [4.286, 10.337, 10.455], [3.378, 3.346, 7.501], [3.946, 6.814, 9.86], [5.427, 6.375, 7.227], [8.135, 5.565, 3.93], [0.33, 2.411, 6.347], [2.87, 1.713, 0.699], [1.733, 2.057, 3.413], [8.0, 6.018, 9.393], [7.86, 7.015, 6.478], [2.101, 4.716, 1.879], [8.066, 3.252, 9.568], [1.884, 10.485, 5.312], [8.817, 8.542, 4.148], [0.903, 6.696, 0.465], [3.744, 10.173, 3.219], [7.921, 3.285, 1.844], [2.714, 4.454, 9.853], [2.378, 4.544, 5.123], [1.969, 0.933, 8.769], [8.912, 8.335, 1.313], [0.231, 3.438, 8.887], [2.579, 6.263, 7.421], [6.177, 8.895, 1.766], [10.553, 5.271, 6.316], [5.21, 1.946, 9.647], [0.17, 5.991, 8.969], [3.834, 6.934, 2.123], [9.829, 0.465, 3.957]], "O": [[9.37, 5.392, 0.878], [6.03, 8.684, 9.718], [4.789, 3.93, 2.241], [5.49, 4.651, 10.146], [5.906, 1.065, 1.996], [9.739, 3.098, 4.1], [10.67, 2.92, 1.087], [0.311, 10.525, 7.314], [8.433, 8.515, 9.335], [6.046, 7.921, 4.229], [8.295, 4.004, 6.632], [0.245, 8.844, 9.497], [6.595, 5.852, 1.819], [6.707, 10.682, 4.208], [6.445, 1.37, 7.362], [5.36, 5.368, 4.368], [7.513, 0.227, 9.516], [0.292, 7.937, 5.831], [4.051, 0.478, 7.153], [9.988, 1.014, 9.407], [6.747, 3.077, 4.31], [2.412, 8.621, 0.375], [2.726, 8.969, 8.007], [0.214, 6.088, 3.594], [8.523, 0.417, 1.436], [8.68, 9.882, 6.672], [5.837, 9.055, 7.104], [1.053, 8.734, 3.132], [0.644, 0.227, 1.249], [4.103, 2.123, 4.61], [5.893, 3.861, 7.41]]}}, "structure_relaxed_by_dft": {"cubic_cell_side_angstrom": 10.687, "positions_angstrom": {"Al": [[5.493, 10.237, 2.9], [0.315, 1.796, 4.559], [6.624, 2.641, 8.622], [1.31, 1.853, 1.665], [4.683, 1.235, 0.661], [2.957, 0.849, 4.122], [2.267, 10.566, 7.223], [0.364, 1.732, 8.106], [4.607, 6.904, 3.801], [6.368, 4.369, 3.057], [9.807, 3.659, 5.783], [2.54, 9.149, 4.115]], "Hf": [[1.881, 7.351, 9.275], [3.945, 5.196, 0.815], [9.543, 4.595, 2.731], [2.108, 10.481, 10.511], [1.705, 6.89, 2.161], [9.399, 6.737, 5.185], [4.336, 5.101, 8.42], [3.029, 3.689, 3.488], [9.691, 7.149, 10.326], [0.891, 4.59, 10.645], [3.959, 7.797, 6.856], [6.711, 5.223, 5.921], [7.352, 4.745, 0.197], [7.52, 7.485, 2.715], [3.213, 2.393, 9.341], [9.32, 4.767, 8.293], [1.529, 4.332, 7.425], [9.489, 10.007, 8.554], [10.448, 9.787, 5.476], [4.429, 8.34, 0.489], [7.703, 1.662, 3.276], [10.02, 9.772, 2.437], [8.98, 2.024, 0.201], [5.512, 10.618, 8.695], [1.63, 6.287, 5.373], [7.474, 9.545, 0.368], [4.819, 2.25, 6.426], [7.2, 9.128, 5.459], [6.908, 7.399, 8.296]], "N": [[3.26, 7.617, 4.91], [4.237, 10.328, 10.417], [3.407, 3.35, 7.473], [3.926, 6.808, 9.869], [5.418, 6.386, 7.211], [8.15, 5.554, 3.909], [0.303, 2.382, 6.346], [2.83, 1.72, 0.668], [1.715, 2.044, 3.409], [8.008, 6.03, 9.386], [7.858, 7.003, 6.483], [2.084, 4.736, 1.874], [8.071, 3.262, 9.556], [1.903, 10.468, 5.316], [8.814, 8.532, 4.139], [0.906, 6.66, 0.423], [3.735, 10.16, 3.21], [7.911, 3.274, 1.846], [2.732, 4.42, 9.81], [2.359, 4.501, 5.127], [1.928, 0.92, 8.762], [8.896, 8.328, 1.311], [0.22, 3.442, 8.867], [2.578, 6.28, 7.399], [6.17, 8.879, 1.779], [10.552, 5.262, 6.316], [5.224, 1.937, 9.645], [0.188, 5.995, 8.939], [3.85, 6.911, 2.11], [9.778, 0.471, 3.984]], "O": [[9.335, 5.42, 0.892], [6.023, 8.691, 9.713], [4.783, 3.911, 2.224], [5.5, 4.66, 10.117], [5.899, 1.051, 1.961], [9.722, 3.09, 4.094], [10.636, 2.926, 1.097], [0.318, 10.489, 7.308], [8.433, 8.518, 9.325], [6.055, 7.892, 4.235], [8.292, 4.025, 6.597], [0.282, 8.878, 9.521], [6.565, 5.829, 1.82], [6.702, 10.676, 4.201], [6.455, 1.364, 7.364], [5.355, 5.337, 4.349], [7.515, 0.254, 9.536], [0.302, 7.913, 5.829], [4.037, 0.537, 7.191], [9.966, 1.029, 9.408], [6.737, 3.06, 4.34], [2.39, 8.601, 0.492], [2.753, 8.974, 8.012], [0.237, 6.105, 3.57], [8.503, 0.408, 1.475], [8.672, 9.846, 6.675], [5.82, 9.071, 7.087], [1.03, 8.749, 3.16], [0.612, 0.226, 1.262], [4.093, 2.11, 4.59], [5.907, 3.865, 7.395]]}}, "run_times": ["melt and quench on the learned potential PET-MAD-S 1.6 (with VASP's single points, to correct its pressure), 6 runs (100 to 102 atoms): 6,987 to 9,511 s each on 4 vCPUs (AMD EPYC, Intel Xeon).", "r²SCAN+rVV10 relaxation in VASP, 6 runs (100 to 102 atoms): 401 to 915 s each on 16 vCPUs (AMD EPYC, Intel Xeon).", "r²SCAN response to a field in VASP, 4 runs (100 to 102 atoms): 836 to 1,969 s each on 16 vCPUs (AMD EPYC, Intel Xeon).", "r²SCAN+rVV10 force constants in VASP, 4 runs (100 to 102 atoms): 501 to 774 s each on 16 vCPUs (AMD EPYC, Intel Xeon).", "r²SCAN+rVV10 elastic constants in VASP, 6 runs (100 to 102 atoms): 813 to 1,361 s each on 16 vCPUs (AMD EPYC).", "HSE06 levels in VASP, 4 runs (100 to 102 atoms): 156 to 279 s each on 16 vCPUs (AMD EPYC).", "r²SCAN optical spectrum in VASP, 4 runs (100 to 102 atoms): 504 to 549 s each on 16 vCPUs (AMD EPYC)."]}